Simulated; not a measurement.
{"formula": "Ba3As14", "space_group": "P2_1/c", "property": "surface energy and band edges", "of": {"face": "(0 1 0)", "termination": "half a plane of BaAs2, with As at 0.84 Å, As at 1.11 Å, As at 1.99 Å, Ba at 2.17 Å, As at 2.57 Å, 2 As at 3.03 Å, 2 As at 3.86 Å, As at 4.32 Å, Ba at 4.73 Å, As at 4.90 Å, As at 5.78 Å, As at 6.05 Å and BaAs2 at 6.86 Å beneath it as cut"}, "method": {"name": "r²SCAN+rVV10 on a slab, with HSE06 for the band edges that are marked so", "program": "dft", "known_error": "In our tests on ten faces, ionisation energies were on average 0.4 eV off in HSE06 and 0.8 in r²SCAN, and up to 1.1 and 1.7 too low (MgO), and seven faces' affinities 0.3 and 0.4 eV off on average, and up to 0.9 and 1.2; the surface energy is untested."}, "notes": ["The cut leaves half of one plane on each side, and a face that ends in a whole plane can have very different values.", "The cut breaks 11.6 Ba–As (3.40 to 3.59 Å) bonds per nm², for the two new faces together.", "The slab is bare and stoichiometric. A learned potential (PET-OMat) chose its cut and starting positions, from which r²SCAN+rVV10 relaxed it, with its middle held. A reconstruction may have been missed.", "The remaining notes are on the crystal's structure and ground state.", "The gap in r²SCAN+rVV10 is typically 20 to 30% too narrow, by our tests."], "values": {"surface_energy_J_per_m2": 0.48, "ionisation_energy_eV": 3.9, "electron_affinity_eV": 2.51, "ionisation_energy_hse06_eV": 4.07, "electron_affinity_hse06_eV": 2.31, "gap_at_face_eV": 1.39, "tensile_surface_stress_averaged_over_directions_N_per_m": 0.0, "outer_atoms_move_out_from_slab_middle_A": {"Ba": -0.29, "As": -0.04}}, "structure": {"cell": {"a": 6.866, "b": 13.671, "c": 12.18, "beta": 124.09}, "sites": [["Ba", "2a", 0, 0, 0], ["Ba", "4e", 0.1816, 0.1565, 0.3742], ["As", "4e", 0.0409, 0.1437, 0.639], ["As", "4e", 0.2587, 0.2213, 0.1322], ["As", "4e", 0.2932, 0.5031, 0.1855], ["As", "4e", 0.3155, 0.079, 0.8724], ["As", "4e", 0.3438, 0.7183, 0.7202], ["As", "4e", 0.3539, 0.686, 0.5265], ["As", "4e", 0.3899, 0.5595, 0.8238]], "relaxed_in": "r²SCAN+rVV10", "starting_structure": "a measured one from the Crystallography Open Database", "slab": {"atoms": 136, "thickness_A": 27.3, "surface_cell": {"a": 10.09, "b": 13.73, "gamma": 90.2}}}, "ground_state": {"method": "r²SCAN+rVV10", "program": "dft", "energy_above_hull_meV_per_atom": 0, "magnetic_order": "none"}, "run_times": {"this_property": ["The learned potential PET-OMat, first guess at the structure, which DFT may not use (34 atoms): 8 s on 4 vCPUs (AMD EPYC).", "The learned potential PET-OMat, screening and relaxations of candidate slabs, 3 runs (at most 128 atoms): from 75 s (1 face) to 4.7 min (12 faces) on 16 vCPUs (Intel Xeon), summing to 8.0 min.", "r²SCAN+rVV10 relaxation in a fixed cell, 6 runs (cell with vacuum): from 57 s (68 atoms, 3 k-points, 6 steps) to 4.8 min (102 atoms, 8 k-points, 7 steps) on 16 vCPUs (AMD EPYC), summing to 14 min.", "r²SCAN+rVV10 single point, 15 runs: from 15 s (34 atoms, 18 k-points) to 8.1 min (102 atoms, 32 k-points, cell with vacuum) on 16 vCPUs (AMD EPYC), summing to 25 min.", "r²SCAN+rVV10 single point with band energies, 5 runs: from 11 s (34 atoms, 12 k-points, bands at 1 k-point) to 7.7 min (102 atoms, 15 k-points, bands at 14 k-points, cell with vacuum) on 16 vCPUs (AMD EPYC), summing to 19 min.", "HSE06 single point with band energies (34 atoms, 6 k-points, bands at 6 k-points): 54 s on 32 vCPUs (AMD EPYC).", "HSE06 single point, 2 runs (68 atoms, 2 k-points, cell with vacuum): 2.8 to 3.2 min each on 16 vCPUs (AMD EPYC).", "Together these used 19 vCPU-hours.", "These runs were for 4 cuts of its faces together."]}}